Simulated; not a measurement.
{"formula": "Zr6ZnGa", "space_group": "Pm-3", "property": "orbital make-up of the electronic states", "method": {"name": "r²SCAN, with Löwdin's projections of the states", "program": "our DFT code", "known_error": "In our tests on 61 crystals, our DFT code and VASP agreed within 0.05 eV on a centre and 1 point on a share nine times in ten, but another choice of orbitals often changes a share by 10 to 60% of itself, and typically moves a centre by 0.1 eV, or by 0.3 for an early metal's d and 0.7 for a metal's p."}, "notes": ["Our DFT code projects the states on free atoms' orbitals, made orthogonal by Löwdin's method, and our own script averages over energy, so counts and shares are approximate.", "A shell's centre is the mean energy of the middle 80% of its filled states, over all its element's atoms, and its marks are the means around their 10% and 90% points. Its count includes its share of the bonds, so a formally empty shell has one too.", "In our tests against measurement (in arXiv:1505.05245 and arXiv:2007.11150), r²SCAN put the d states of Zn and Cd 1.6 to 3.2 eV too high.", "Energies are from the Fermi level, and states are counted down to −17 eV. A shell may have gaps between its marks, so its centre is a mean and needn't be a level. Weight in a distant band can pull a mark far out, and the centre too.", "Densities of states are of both spins, and are converged to about 5%, except beside narrow peaks and in dips. Those at the Fermi level are averaged over about 0.1 eV, so beside a steep edge they take in its tail.", "The rest of the states lies in shells that aren't named, such as most elements' outer s, or in no orbital, as between the atoms. Most metals' empty p shells aren't projected on, so their neighbours' counts and shares take in part of that weight."], "values": {"filled_shells": {"Zr 4d": {"electrons_per_atom": 3.2, "centre_eV": -1.45, "lower_mark_eV": -3.5, "upper_mark_eV": -0.4}, "Zn 3d": {"electrons_per_atom": 9.9, "centre_eV": -7.01, "lower_mark_eV": -7.0, "upper_mark_eV": -7.0}, "Ga 4s": {"electrons_per_atom": 1.2, "centre_eV": -6.81, "lower_mark_eV": -7.3, "upper_mark_eV": -4.5}, "Ga 4p": {"electrons_per_atom": 2.5, "centre_eV": -2.36, "lower_mark_eV": -3.6, "upper_mark_eV": -0.9}}, "states_at_the_fermi_level_per_eV_per_atom": 0.38, "mean_states_per_eV_per_atom_in_ranges_from_the_fermi_level": {"−1.5 to 0 eV": 1.09, "−0.3 to 0 eV": 0.55, "0 to 0.3 eV": 0.99, "0 to 1.5 eV": 0.96}, "shares_at_the_fermi_level_percent": {"Zr 4d": 83, "Ga 4p": 4, "Ga 4s": 1, "the rest": 12}, "states_at_the_fermi_level_per_eV_per_atom_of_its_element": {"Zr 4d": 0.41, "Zn 3d": 0.008, "Ga 4s": 0.029, "Ga 4p": 0.11}}, "structure": {"cell": {"a": 5.493}, "sites": [["Zr", "6f", 0.2494, 0, 0.5], ["Zn", "1a", 0, 0, 0], ["Ga", "1b", 0.5, 0.5, 0.5]], "relaxed_in": "r²SCAN", "starting_structure": "a calculated one from the Alexandria database"}, "ground_state": {"method": "r²SCAN", "program": "our DFT code", "energy_above_hull_meV_per_atom": 46, "magnetic_order": "none"}, "notes_on_the_results": {"notes": ["Within 1.5 eV of the Fermi level the density of states, per eV and atom and averaged over about 0.1 eV, is highest (1.86) at +0.80 eV. It stays above half of that from +0.12 to +0.97 eV. Within 1.5 eV of the Fermi level it is lowest (0.25) at +1.40 eV."]}, "run_times": {"this_property": ["Our DFT code, r²SCAN single point with density of states (8 atoms, 7×7×7 k-mesh, 12×12×12 k-mesh for the density of states): 36 s on 4 vCPUs (AMD EPYC)."]}}